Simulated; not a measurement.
{"formula": "Ti3VMo", "space_group": "P2_1/m", "property": "altermagnetism and spin splitting", "method": {"name": "r²SCAN", "program": "dft", "known_error": "Its classing of a given order agreed with a second analysis for all 137 antiferromagnets in our tests, so it is as sure as the calculated order and structure."}, "notes": ["In the calculated order, spins are opposed in all of the V–V pairs at 3.36 Å and in none at 4.49 Å. The real crystal's pattern can be another.", "The remaining notes are on the crystal's structure and ground state.", "r²SCAN can give a metal moments that are too large, or that the real one lacks, and can choose the wrong order."], "values": {"is_altermagnet": false, "largest_spin_moment_within_a_sphere_μB": 1.64}, "structure": {"cell": {"a": 5.297, "b": 4.487, "c": 6.967, "beta": 102.2}, "sites": [["Ti", "2e", 0.1673, 0.25, 0.0329], ["Ti", "2e", 0.323, 0.25, 0.4547], ["Ti", "2e", 0.7556, 0.25, 0.2524], ["V", "2e", 0.5739, 0.25, 0.841], ["Mo", "2e", 0.9416, 0.25, 0.6563]], "relaxed_in": "r²SCAN", "starting_structure": "a calculated one from the Alexandria database"}, "ground_state": {"method": "r²SCAN", "program": "dft", "energy_above_hull_meV_per_atom": 8, "magnetic_order": "antiferromagnetic"}, "notes_on_the_results": {"notes": ["It isn't an altermagnet, since a translation takes one spin's atoms to the other's, which makes the two spins' bands the same at every k-point. None of the orders that were searched is one."]}}